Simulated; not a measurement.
{"formula": "SrLaAuZn", "space_group": "P4mm", "property": "relaxed structure and formation energy", "method": {"name": "r²SCAN", "program": "dft", "known_error": "On alloys and other crystals with few anions or none in our tests, it missed measured formation enthalpies by 0.05 eV per atom and volumes by 1.5% on average. Its competing phases and elements may have used any of our builds. Put on one zero, their energies agreed within 0.13 meV per atom in nine of ten, but about one magnetic run in fifty ended in another state."}, "notes": ["A learned potential took the relaxation's first steps, and DFT finished it. No distortion of lower symmetry was looked for, except any that an order of spins or orbitals brings, so the crystal may be unstable against one.", "The values with spin–orbit coupling rest on a further run, with no atom moved. All the others leave it out.", "The hull is built from a list of measured and predicted phases of these elements, in the same method. Most of those were relaxed by a learned potential and then loosely by DFT, which in a few left the potential's cell as it was.", "In our tests the cohesive energies of 22 transition metals missed by 0.4 eV per atom on average, and a compound carries its elements' errors in proportion.", "The states at the Fermi level are averaged over about 0.1 eV.", "Our list of phases has no other structure of this formula, so none was compared."], "values": {"formation_energy_eV_per_atom": -0.54, "energy_above_hull_meV_per_atom": 57, "cohesive_energy_eV_per_atom": 3.19, "band_gap_eV": 0.0, "states_at_fermi_level_per_eV_per_atom": 0.63, "unenhanced_sommerfeld_coefficient_mJ_per_K2_per_mol_of_atoms": 1.47, "density_g_per_cm3": 7.31, "volume_Å3_per_atom": 27.75, "magnetic_order": "none", "formation_energy_with_spin_orbit_eV_per_atom": -0.547, "band_gap_with_spin_orbit_eV": 0.0, "states_at_fermi_level_with_spin_orbit_per_eV_per_atom": 0.58, "dimensions_of_bonding": 3, "is_polar": true, "nearest_neighbours_Å": {"La–Au": 3.18, "La–Zn": 3.22, "Sr–Au": 3.41}, "neighbours": {"Sr": "4 Au at 3.41 Å, 4 Zn at 3.43 Å, 2 La at 3.75 and 3.85 Å and 4 Sr at 3.82 Å", "La": "4 Au at 3.18 Å, 4 Zn at 3.22 Å, 2 Sr at 3.75 and 3.85 Å and 4 La at 3.82 Å", "Au": "4 La at 3.18 Å, 1 Zn at 3.41 Å and 4 Sr at 3.41 Å", "Zn": "4 La at 3.22 Å, 1 Au at 3.41 Å and 4 Sr at 3.43 Å"}, "shortest_distances_of_other_pairs_Å": {"Au–Au": 3.82, "Zn–Zn": 3.82}, "lowest_mixture_of_other_formulas": [{"formula": "Sr2Au", "space_group": "Pbca", "share_of_atoms": 0.375, "formation_energy_eV_per_atom": -0.59, "structure_is_by_analogy": true}, {"formula": "LaZn2", "space_group": "Imma", "share_of_atoms": 0.375, "formation_energy_eV_per_atom": -0.4, "structure_is_from": "the Materials Project"}, {"formula": "LaAu", "space_group": "Cmcm", "share_of_atoms": 0.25, "formation_energy_eV_per_atom": -0.9, "structure_is_from": "the Materials Project"}], "energy_above_that_mixture_meV_per_atom": 57}, "structure": {"cell": {"a": 3.823, "c": 7.595}, "sites": [["Sr", "1a", 0, 0, 0], ["La", "1a", 0, 0, 0.4937], ["Au", "1b", 0.5, 0.5, 0.2742], ["Zn", "1b", 0.5, 0.5, 0.7231]], "relaxed_in": "r²SCAN", "before_relaxation": {"source": "a calculated one from the Alexandria database", "space_group": "P4mm", "cell": {"a": 3.852, "c": 7.583}, "sites": [["Sr", "1a", 0, 0, 0], ["La", "1a", 0, 0, 0.4947], ["Au", "1b", 0.5, 0.5, 0.2751], ["Zn", "1b", 0.5, 0.5, 0.7263]]}}, "notes_on_the_results": {"notes": ["The formation energy is relative to fcc Sr (ferromagnetic in r²SCAN, unlike the real metal; the moments lower that metal by about 8 meV per Sr atom), double hcp La, fcc Au and hcp Zn.", "No lower state came from starting with parallel or opposed spins."]}, "run_times": {"relaxation_and_ground_state": ["The learned potential PET-MAD, first guess at the structure, which DFT may not use (4 atoms): 18 s on 4 vCPUs (Intel Xeon).", "r²SCAN single point, 12 runs: from 6 s (4 atoms, 294 k-points, light settings) to 37 s (8 atoms, 192 k-points, spin-polarised, light settings) on 4 vCPUs (AMD EPYC), summing to 2.8 min.", "r²SCAN relaxation (4 atoms, 384 k-points, 5 steps): 15 s on 4 vCPUs (AMD EPYC).", "r²SCAN relaxation (4 atoms, 1,960 k-points, 4 steps): 15 s on 16 vCPUs (AMD EPYC).", "r²SCAN single point with band energies (4 atoms, 384 k-points, bands at 175 k-points): 17 s on 4 vCPUs (AMD EPYC).", "r²SCAN single point with density of states (4 atoms, 1,600 k-points): 22 s on 4 vCPUs (AMD EPYC).", "r²SCAN+SOC single point with density of states (4 atoms, 1,600 k-points): 26 s on 16 vCPUs (AMD EPYC).", "Together these used 27 vCPU-minutes."]}}